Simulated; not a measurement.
{"fragment": "AlH(N(CH3)3)", "formula": "AlC3H10N", "face": "IrAl(110)", "about": "Part of a network of reactions for the thermal atomic layer deposition of IrAl on itself. The slab was cut from the crystal at rev-vdW-DF2's lattice (a = 3.006 Å), and is 6.5 Å thick, with its lowest 50% of atoms held and Al and Ir outermost. In rev-vdW-DF2 it had the lowest surface energy, by only 1 to 3%, of 8 endings of 5 low-index faces that aren't polar, each in its smallest cell, at chemical potentials midway between those of the film's equilibria with its two neighbouring solids. In rev-vdW-DF2's tests of this slab with Cl, CO and an adatom, a finer k-mesh than the energies' moved an energy of adsorption by up to 0.04 eV (2.2%), a wider cell (where the site was the same) by 0.02 eV (1.0%), and more held layers by 0.08 eV (4.1%), where the percentages are of those energies' mean size.", "method": "Plane-wave PAW DFT. rev-vdW-DF2 made the structures and vibrations, from starts that learned potentials proposed, and r²SCAN+rVV10, optB88-vdW and RPBE are single points on those structures. optB88-vdW is close kin to rev-vdW-DF2, so their agreement shows little, and RPBE has no dispersion, so it binds large fragments too weakly. A star marks what is adsorbed. Each fragment is alone in its cell on a clean face, where a film that grows is crowded and rough. Energies are electronic, with no zero-point energy unless they say so. The slab is Al32Ir32, with its lowest 32 atoms held, in a cell of 1.02 nm² by 25 Å, with a dipole correction. Its k-mesh is 2×2 shifted for structures and 3×3 for energies, which are extrapolated from a Gaussian smearing of 0.2 eV. Each energy had a search for lower electronic states. rev-vdW-DF2's also tested for a magnet, and the other methods have spin only where it found one. Free molecules and solids were relaxed in rev-vdW-DF2 too, in cells and meshes of their own, and each method has one cutoff for them and the slab. Atoms count as bonded within 1.22 times the sum of their covalent radii plus 0.1 Å, and hollows of different stacking aren't told apart. Wavenumbers are with the slab held still, so by the reduced mass the stretch of a bond to one of its atoms is too low, by up to about half where that atom is much the lighter.", "search": "The learned potential PET-MAD relaxed 112 starts, which were made by docking it at random sites. It then tried 96 changes to the lowest. Another learned potential relaxed 144 more starts. DFT relaxed 6 of the proposed structures.", "known_errors": ["Against 9 binding energies of H, O and small molecules on Ru, Rh and Ir, derived from measurements, the mean absolute error was 0.33 eV (29% of the mean size) in rev-vdW-DF2, 0.49 (43%) in r²SCAN+rVV10, 0.33 (29%) in optB88-vdW and 0.29 (25%) in RPBE. In rev-vdW-DF2, all of them were too strong. RPBE's error is mostly that of NH₃ and two alkanes, which it binds too weakly or not at all. In rev-vdW-DF2, 7 differences between them of over 0.2 eV (0.61 on average) were 25% off, and 100% had the right sign. So rev-vdW-DF2 missed our pass mark (0.2 eV and 25%, with differences under 50% off and 85% right in sign). Trends between faces are barely tested. No measured case had a halogen, a precursor or a large ligand, or was on Mo or a compound.", "In all 26 whole reactions that were checked against tabulated enthalpies (of metal halides, carbonyls and RuO₄), all four methods put the way from the gaseous precursor to the film too far uphill, by a mean 1.6 to 1.9 eV a molecule (47% to 57% of the mean size). Their spread doesn't show this error, and how it's shared among the steps is unknown.", "A random 75 early fragments were searched again, about three times as hard and from another seed. In rev-vdW-DF2 that found a state over 0.1 eV lower (3% of a mean formation energy) in 6 of them, by at most 0.8 eV. The larger ones among them had had about 50 to 65 starts on PET-MAD, where later ones have 112."], "first_starts_that_became_something_else_on_PET-MAD": {"Al(N(CH3)3)* + H*": 57}, "formation_energy_eV": {"reaction": "Al(solid) + 3 CH4(g) + NH3(g) → AlH(N(CH3)3)* + 2.5 H2(g)", "rev-vdW-DF2": -0.13, "r²SCAN+rVV10": -0.26, "optB88-vdW": -0.16, "RPBE": 1.33, "range": "1.59 eV, 338% of their mean size (0.13 eV without RPBE)", "signs": "differ, but only by RPBE's"}, "in_rev-vdW-DF2": {"bonded": "Al to 2 Al and 2 Ir; H to 1 Ir", "bonds_to_the_slab_Å": {"Al1–Ir(s)": [2.32, 2.42], "Al1–Al(s)": [2.78, 2.95], "H15–Ir(s)": [1.66]}, "own_bonds_Å": {"Al1–N6": 2.02, "C2–N6": 1.49, "N6–C7": 1.49, "N6–C11": 1.49}, "bader_charge_e": 1.51, "bader_charges_e": {"Al1": 1.81, "C2": 0.27, "N6": -1.17, "C7": 0.28, "C11": 0.26}, "work_function_eV": {"clean": 5.22, "with_it": 2.73}, "d_band_centre_of_the_bonded_atoms_when_clean_eV": -1.69, "largest_move_of_a_slab_atom_Å": 0.2, "wavenumbers_cm-1": "38 46 58 114 147 178 211 236 276 282 299 303 403 409 417 529 549 788 966 980 1037 1082 1082 1221 1223 1225 1395 1396 1424 1430 1432 1436 1451 1457 1461 1866 2924 2932 2935 3003 3010 3012 3035 3038 3040", "poses_and_their_eV_above_it_on_the_structures_mesh": [["Al to 2 Al and 2 Ir; H to 1 Ir", 0.0], ["Al to 2 Al and 2 Ir", 0.07], ["Al to 2 Al and 2 Ir", 0.13]], "structure_Å": "Al1 0.00 0.00 1.68; C2 -1.65 -0.22 3.98; H3 -1.88 0.00 5.04; H4 -2.47 0.13 3.34; H5 -1.52 -1.30 3.84; N6 -0.39 0.48 3.59; C7 0.75 0.03 4.44; H8 0.54 0.25 5.50; H9 0.88 -1.06 4.32; H10 1.66 0.54 4.13; C11 -0.58 1.96 3.73; H12 -1.38 2.28 3.06; H13 0.35 2.47 3.44; H14 -0.84 2.20 4.77; H15 1.52 1.41 1.54; Al(s) -1.65 1.30 -0.15; Al(s) 1.98 -1.28 -0.10; Ir(s) 1.07 1.31 -0.06; Ir(s) -0.69 -1.22 -0.17"}, "run_times": ["a search for a fragment's poses with the learned potential PET-MAD (79 atoms): 443 s on 16 vCPUs (AMD EPYC).", "relaxations with a learned potential, and not DFT (79 atoms): 22 s on one shared H100.", "rev-vdW-DF2 relaxation of a slab, 7 runs (64 to 79 atoms): 18 to 480 s each on 16 vCPUs (AMD EPYC, Intel Xeon).", "rev-vdW-DF2 single point on a slab, with a search for lower electronic states, 3 runs (64 to 79 atoms): 13 to 307 s each on 16 vCPUs (AMD EPYC, Intel Xeon).", "r²SCAN+rVV10 single point on a slab, with a search for lower electronic states, 2 runs (64 to 79 atoms): 79 to 169 s each on 16 vCPUs (AMD EPYC, Intel Xeon).", "optB88-vdW single point on a slab, with a search for lower electronic states, 2 runs (64 to 79 atoms): 30 to 86 s each on 16 vCPUs (AMD EPYC, Intel Xeon).", "RPBE single point on a slab, with a search for lower electronic states, 2 runs (64 to 79 atoms): 19 to 31 s each on 16 vCPUs (AMD EPYC).", "rev-vdW-DF2 force constants of an adsorbate by finite differences in the DFT code, 3 runs (79 atoms): 301 to 533 s each on 16 vCPUs (AMD EPYC)."]}